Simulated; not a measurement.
{"formula": "Pd3S2", "space_group": "C2/c", "property": "plasma frequency and Fermi velocity", "method": {"name": "r²SCAN", "program": "The DFT code and BoltzTraP2 26.3.1", "known_error": "In our tests on 28 metals, its plasma frequencies missed the measured ones by 13% in the median and were mostly too high, most of all in the magnets Fe and FeSn, at 1.7 and 2.6 times the measured."}, "notes": ["BoltzTraP2 interpolated the bands from 2863 irreducible k-points. The sums over the Fermi surface are at 300 K, without spin–orbit coupling. The plasma frequency is Drude's, unscreened. All electrons are taken to have one mean free path λ, which isn't calculated. Correlations that make electrons heavier are left out."], "structure": {"cell": {"a": 11.451, "b": 5.754, "c": 5.698, "beta": 117.17}, "sites": [["Pd", "4e", 0, 0.109, 0.25], ["Pd", "8f", 0.1321, 0.4646, 0.7724], ["S", "8f", 0.1477, 0.1835, 0.0834]], "relaxed_in": "r²SCAN", "starting_structure": "a calculated one from the Alexandria database"}, "values": {"plasma_frequency_eV": 2.39, "rms_fermi_velocity_1e5_m_per_s": 2.85, "resistivity_times_mean_free_path_1e-16_ohm_m2": 26.5, "lowest_plasma_frequency_eV": 1.95, "highest_plasma_frequency_eV": 2.86, "resistivity_times_mean_free_path_along_best_axis_1e-16_ohm_m2": 19.8, "resistivity_times_mean_free_path_along_worst_axis_1e-16_ohm_m2": 36.8}, "ground_state": {"method": "r²SCAN", "program": "dft", "energy_above_hull_meV_per_atom": 114, "magnetic_order": "none"}, "notes_on_the_results": {"notes": ["The plasma frequency is 2.86 eV at 3° from [10−1], 2.27 along b and 1.95 at 23° from the normal to the ab plane, with a root mean square of 2.39. On their own k-mesh, these sums have 0.45 states per eV and atom at the Fermi level.", "The resistivity times λ is 19.8 × 10⁻¹⁶ Ω m² at 3° from [10−1], 28.2 along b and 36.8 at 23° from the normal to the ab plane, with a harmonic mean of 26.5."]}, "run_times": {"this_property": ["r²SCAN single point with band energies, 9 runs (10 atoms, 288 k-points): from 12 s (bands at 131 k-points) to 55 s (bands at 921 k-points) on 16 vCPUs (AMD EPYC), summing to 3.5 min.", "BoltzTraP2, band interpolation and Boltzmann transport, 4 runs (10 atoms, 6 bands): from 4 s (131 irreducible k-points) to 55 s (2,863 irreducible k-points) on 4 vCPUs (AMD EPYC), summing to 69 s.", "Together these used 60 vCPU-minutes."]}}